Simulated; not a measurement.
{"formula": "Sn2(PO4)2(SO4)", "space_group": "Cc", "property": "relaxed structure and formation energy", "method": {"name": "r²SCAN", "program": "dft", "known_error": "On oxides and halides in our tests, it missed measured formation enthalpies by 0.07 eV per atom and volumes by 1% on average. Its competing phases and elements may have used one too. Put on one zero, their energies agreed within 0.13 meV per atom in nine of ten, but about one magnetic run in fifty ended in another state."}, "notes": ["DFT took every step of the relaxation. No distortion of lower symmetry was looked for, except any that an order of spins or orbitals brings, so the crystal may be unstable against one.", "The values with spin–orbit coupling rest on a further run, with no atom moved. All the others leave it out.", "The hull is built from a list of measured and predicted phases of these elements, in the same method. Most of those were relaxed by a learned potential and then loosely by DFT, which in a few left the potential's cell as it was.", "A label such as Sn1 counts that element's sites, in the structure's order.", "Our list of phases has no other structure of this formula, so none was compared.", "The gap in r²SCAN is typically 20 to 30% too narrow, by our tests."], "caution": "Some of these results are doubtful; see the notes after them.", "values": {"formation_energy_eV_per_atom": -1.953, "energy_above_hull_meV_per_atom": 0, "cohesive_energy_eV_per_atom": 4.91, "band_gap_eV": 4.1, "gap_is_direct": true, "least_direct_gap_eV": 4.1, "density_g_per_cm3": 3.68, "volume_Å3_per_atom": 13.91, "magnetic_order": "none", "formation_energy_with_spin_orbit_eV_per_atom": -1.949, "band_gap_with_spin_orbit_eV": 4.1, "least_direct_gap_with_spin_orbit_eV": 4.1, "dimensions_of_bonding": 3, "is_polar": true, "nearest_neighbours_Å": {"S–O": 1.46, "P–O": 1.51, "Sn–O": 1.97}, "neighbours": {"Sn1 and Sn2": "6 O at 1.97 to 2.12 Å [SnO₆ octahedron, angles 84 to 99°]", "P1 and P2": "4 O at 1.51 to 1.54 Å", "S": "4 O (1 at 1.46, 2 at 1.47 and 1 at 1.48 Å)", "O1, O2, O4, O5, O6, O7, O8 and O9": "1 P at 1.51 to 1.54 Å and 1 Sn at 1.97 to 2.01 Å (P–O–Sn 135 to 178°)", "O3, O10, O11 and O12": "1 S at 1.46 to 1.48 Å and 1 Sn at 2.09 to 2.12 Å (S–O–Sn 133 to 174°)"}, "lowest_mixture_of_other_formulas": [{"formula": "SnP2O7", "space_group": "P-1", "share_of_atoms": 0.588, "formation_energy_eV_per_atom": -2.238, "structure_is_from": "the Materials Project"}, {"formula": "Sn(SO4)2", "space_group": "Pbca", "share_of_atoms": 0.324, "formation_energy_eV_per_atom": -1.45, "structure_is_from": "the Materials Project"}, {"formula": "SnO2", "space_group": "P4_2/mnm", "share_of_atoms": 0.088, "formation_energy_eV_per_atom": -1.869, "structure_is_from": "the Materials Project"}], "energy_above_that_mixture_meV_per_atom": -2}, "structure": {"cell": {"a": 14.86, "b": 8.634, "c": 8.947, "beta": 124.51}, "sites": [["Sn", "4a", 0, 0.241, 0], ["Sn", "4a", 0.2233, 0.2502, 0.6277], ["P", "4a", 0.1124, 0.0288, 0.814], ["P", "4a", 0.2564, 0.4072, 0.3255], ["S", "4a", 0.4624, 0.0892, 0.7977], ["O", "4a", 0.0638, 0.1364, 0.8843], ["O", "4a", 0.0187, 0.073, 0.1674], ["O", "4a", 0.0682, 0.347, 0.4408], ["O", "4a", 0.145, 0.344, 0.1747], ["O", "4a", 0.2026, 0.073, 0.4658], ["O", "4a", 0.1619, 0.1215, 0.7336], ["O", "4a", 0.279, 0.3818, 0.5137], ["O", "4a", 0.2587, 0.4166, 0.8063], ["O", "4a", 0.3455, 0.3271, 0.3159], ["O", "4a", 0.3793, 0.1628, 0.8155], ["O", "4a", 0.4602, 0.0797, 0.3162], ["O", "4a", 0.4387, 0.1157, 0.6158]], "relaxed_in": "r²SCAN", "before_relaxation": {"source": "a calculated one from the Materials Project", "space_group": "Cc", "cell": {"a": 15.196, "b": 8.744, "c": 9.071, "beta": 123.65}, "sites": [["Sn", "4a", 0, 0.2417, 0], ["Sn", "4a", 0.2065, 0.2506, 0.6247], ["P", "4a", 0.1034, 0.0404, 0.8134], ["P", "4a", 0.2472, 0.3946, 0.3121], ["S", "4a", 0.4569, 0.1034, 0.8119], ["O", "4a", 0.0285, 0.1415, 0.8339], ["O", "4a", 0.0291, 0.0569, 0.1486], ["O", "4a", 0.0475, 0.3233, 0.4712], ["O", "4a", 0.1507, 0.3211, 0.1461], ["O", "4a", 0.1755, 0.0584, 0.4788], ["O", "4a", 0.1766, 0.1411, 0.7875], ["O", "4a", 0.2444, 0.3722, 0.4786], ["O", "4a", 0.2486, 0.4317, 0.7879], ["O", "4a", 0.3464, 0.3199, 0.3374], ["O", "4a", 0.3627, 0.1745, 0.7918], ["O", "4a", 0.4552, 0.0624, 0.3351], ["O", "4a", 0.4589, 0.1249, 0.652]]}}, "notes_on_the_results": {"notes": ["The crystal's relaxation moved far from the starting structure.", "Through its 6 O, each Sn shares corners with 4 P and 2 S. Through its 4 O, each P shares corners with 4 Sn. Through its 4 O, S shares corners with 4 Sn.", "Started from a learned potential's guess instead, DFT ends with 32 of the 34 atoms over 0.15 Å from the places that are given, by up to 0.74 Å for O. That is 15 meV lower for all 34 atoms together, though on another k-mesh.", "The formation energy is relative to grey Sn, black P (measured enthalpies usually start from red P or else from white P, which lies higher), orthorhombic S₈ and O₂ molecules.", "No moments survive from a start with parallel spins.", "The band gap is direct, at Γ."]}, "run_times": {"relaxation_and_ground_state": ["The learned potential PET-MAD, first guess at the structure, which DFT may not use (34 atoms): 20 s on 4 vCPUs (AMD EPYC).", "r²SCAN single point, 4 runs (34 atoms): from 21 s (3×3×3 k-mesh, spin-polarised) to 33 s (96 k-points) on 16 vCPUs (AMD EPYC), summing to 1.7 min.", "r²SCAN single point (34 atoms, 16 k-points): 32 s on 4 vCPUs (AMD EPYC).", "r²SCAN relaxation, 3 runs (34 atoms): from 19 s (16 k-points, 10 steps) to 42 s (3×3×3 k-mesh, 10 steps) on 16 vCPUs (AMD EPYC), summing to 80 s.", "r²SCAN single point with band energies, 2 runs (34 atoms, 24 k-points): 10 s (bands at 5 k-points) and 37 s (bands at 73 k-points) on 16 vCPUs (AMD EPYC).", "r²SCAN+SOC single point with band energies (34 atoms, 16 k-points, bands at 10 k-points): 33 s on 16 vCPUs (AMD EPYC).", "Together these used 74 vCPU-minutes."]}}